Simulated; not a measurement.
{"formula": "Cs", "space_group": "Im-3m", "property": "relaxed structure and ground state", "method": {"name": "revPBE", "program": "dft", "in_general": "The crystal is relaxed with density functional theory in a plane-wave PAW code, using revPBE, a GGA functional, with spin. DFT starts from a learned potential's guess (PET-MAD or PET-OMat) where that lies near the starting structure, and from the starting structure too where the guess goes far. A few collinear magnetic orders are tried wherever a moment survives, and the relaxation keeps the starting symmetry unless such an order lowers it. All this is at 0 K, for perfectly ordered crystals, without zero-point energy, spin–orbit coupling, a Hubbard U or long-range dispersion forces."}, "structure": {"cell": {"a": 6.373}, "sites": [["Cs", "2a", 0, 0, 0]], "relaxed_in": "revPBE", "starting_structure": "a measured one from the Crystallography Open Database", "before_relaxation": {"space_group": "Im-3m", "cell": {"a": 6.067}, "sites": [["Cs", "2a", 0, 0, 0]]}}, "values": {"volume_Å3_per_atom": 129.42, "density_g_per_cm3": 1.71, "formation_energy_eV_per_atom": 0.0, "band_gap_eV": 0.0, "magnetic_order": "none"}, "measured": ["Measured at 78 K: a = 6.067 Å (Barrett, Acta Crystallographica, 1956; COD 9011011). The relaxed volume is 15.9% larger."], "notes_on_the_results": {"notes": ["Relaxed Cs: space group Im-3m, 1 atom in the primitive cell, 129.42 Å³ per atom, 1.71 g/cm³", "Neighbours: Cs has 8 Cs at 5.52 Å [cube].", "Formation energy: 0.000 eV per atom, from bcc Cs (space group Im-3m).", "Magnetism: no moments survive from a start with parallel spins. The first, coarse run had moments, which died in the relaxation.", "Band gap (revPBE): none, so it is a metal. The density of states at the Fermi level, averaged over about 0.1 eV, is 1.32 per eV per atom."]}, "run_times": {"this_calculation": ["revPBE single point (1 atom, 5×5×5 k-mesh, spin-polarised): 4 s on 4 vCPUs (AMD EPYC).", "revPBE relaxation, 2 runs (1 atom): 6 s (12×12×12 k-mesh, 2 steps) and 11 s (10×10×10 k-mesh, spin-polarised, 7 steps) on 4 vCPUs (AMD EPYC).", "revPBE single point with band energies (1 atom, 7×7×7 k-mesh, bands at 72 k-points): 5 s on 4 vCPUs (AMD EPYC).", "Together these used 1.7 vCPU-minutes."]}}